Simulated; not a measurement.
{"formula": "CrNb2Se4", "space_group": "C2/m", "property": "magnetic ground state among collinear orders", "method": {"name": "r²SCAN", "program": "dft", "known_error": "On metals of V to Ni other than oxides and halides in our tests, it told rightly whether a magnet has a net moment or is an antiferromagnet in 82 of 96, made strong magnets' net moments 14% too large on average, and gave moments to 13 of 22 that have no magnetic order."}, "notes": ["The moments are spins alone, and a site's is that within a sphere whose radius is about 0.4 of its atom's shortest bond.", "A label such as Se2 counts that element's sites, in the structure's order.", "Without a U, r²SCAN can turn an insulating sulfide or selenide with moments into a metal, as r²SCAN did GaV₄S₈ in our tests, though most such metals had no gap in HSE06 either.", "r²SCAN can give a metal moments that are too large, or that the real one lacks, and can choose the wrong order.", "r²SCAN puts the magnetic metals Cr, Fe and Co too low in energy beside many of their compounds, so this crystal's energy above the hull may be too high."], "caution": "Some of these results are doubtful; see the notes after them.", "values": {"magnetic_order": "antiferromagnetic", "kind_of_order_is_decided_in_this_method": true, "net_moment_μB_per_formula_unit": 0.0, "site_moments_μB": {"Cr": [3.28, -3.28], "Nb": [0.04, -0.04], "Se2": [0.06, -0.06]}, "list_of_orders": [{"order": "the ground state's order (spins opposed in none of the Cr–Cr pairs at 3.53 Å, all at 6.36 Å and none at 7.10 Å)", "energy_meV_per_magnetic_atom": -8.8}, {"order": "spins opposed in none of the Cr–Cr pairs at 3.53 Å, all at 6.36 Å and all at 7.10 Å", "energy_meV_per_magnetic_atom": -1.3}, {"order": "parallel spins", "energy_meV_per_magnetic_atom": 0}, {"order": "spins opposed in none of the Cr–Cr pairs at 3.53 Å, none at 6.36 Å and all at 7.10 Å", "energy_meV_per_magnetic_atom": 1.6}, {"order": "spins opposed in all of the Cr–Cr pairs at 3.53 Å, none at 6.36 Å and half at 7.10 Å", "energy_meV_per_magnetic_atom": 40}]}, "structure": {"cell": {"a": 13.764, "b": 3.517, "c": 6.364, "beta": 115.2}, "sites": [["Cr", "2a", 0, 0, 0], ["Nb", "4i", 0.2568, 0, 0.3232], ["Se", "4i", 0.1022, 0, 0.4501], ["Se", "4i", 0.3635, 0, 0.0197]], "relaxed_in": "r²SCAN", "starting_structure": "a measured one from the Crystallography Open Database"}, "ground_state": {"method": "r²SCAN", "program": "dft", "energy_above_hull_meV_per_atom": 19}, "notes_on_the_results": {"notes": ["By their coarse meshes of k-points, the list's energies can be several meV off.", "Spins are parallel out to 3.52 Å, and opposed in all of the Cr–Cr pairs at 6.36 Å and in none at 7.03 Å. The spins form alternating (001) layers, 5.8 Å apart.", "This is the lowest state found from eight collinear starts. The list's distances and energies, per Cr, are from rougher runs with fewer k-points, on the structure relaxed from parallel spins. With the two compared states relaxed and with the full k-points, this state lies 10.3 meV per Cr below parallel spins. The list leaves out further states, from +8.8 up."]}}